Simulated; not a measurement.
{"formula": "ZrV2Pd8", "space_group": "C2/m", "property": "altermagnetism and spin splitting", "method": {"name": "r²SCAN", "program": "dft", "known_error": "Its classing of a given order agreed with a second analysis for all 137 antiferromagnets in our tests, so it is as sure as the calculated order and structure."}, "notes": ["These values belong to the calculated collinear order, which may well not be the real one, and another order would have others.", "In the calculated order, spins are opposed in half of the V–V pairs at 2.93 Å and in all at 3.96 Å. The real crystal's pattern can be another.", "The remaining notes are on the crystal's structure and ground state.", "A non-collinear magnetic order, of which none was calculated, may be lower.", "r²SCAN can give a metal moments that are too large, or that the real one lacks, and can choose the wrong order."], "structure": {"cell": {"a": 14.108, "b": 3.958, "c": 6.263, "beta": 106.7}, "sites": [["Zr", "2a", 0, 0, 0], ["V", "4i", 0.2756, 0, 0.3537], ["Pd", "4i", 0.1, 0, 0.4599], ["Pd", "4i", 0.1829, 0, 0.9184], ["Pd", "4i", 0.3574, 0, 0.8034], ["Pd", "4i", 0.4543, 0, 0.2736]], "relaxed_in": "r²SCAN", "starting_structure": "a calculated one from the Alexandria database"}, "values": {"is_altermagnet": false, "largest_spin_moment_within_a_sphere_μB": 1.81}, "ground_state": {"method": "r²SCAN", "program": "dft", "energy_above_hull_meV_per_atom": 56, "magnetic_order": "antiferromagnetic"}, "notes_on_the_results": {"notes": ["It isn't an altermagnet, since a translation takes one spin's atoms to the other's, which makes the two spins' bands the same at every k-point. None of the orders that were searched is one."]}}